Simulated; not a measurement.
{"formula": "Ag3Sn", "space_group": "I4/mmm", "property": "surface energy and work function", "of": {"face": "(1 0 1)", "termination": "half a plane of Sn, with Ag at 0.95 Å beneath it as cut"}, "method": {"name": "r²SCAN on a slab", "program": "dft", "known_error": "In our r²SCAN tests, work functions were 0.2 eV too low on average and up to 0.7 (37 faces of 16 crystals), and five elements' mean surface energies within 21% of measurement; compounds' are untested."}, "notes": ["The surface stress is rough: in our test on one face of a metal, it went from 0.8 to 1.9 N/m with the mesh and the thickness.", "The cut leaves half of one plane on each side, and a face that ends in a whole plane can have very different values.", "The cut breaks 30.1 Ag–Sn (2.98 to 3.00 Å) and 20.1 Ag–Ag (2.98 to 3.00 Å) bonds per nm², for the two new faces together.", "The slab is bare and stoichiometric. A learned potential (PET-OMat) chose its cut and starting positions, from which r²SCAN relaxed it. A reconstruction may have been missed, and no other thickness was tried.", "The values leave out spin–orbit coupling.", "The remaining notes are on the crystal's structure and ground state.", "r²SCAN puts grey tin, the reference for Sn, about 0.1 eV per atom too far below white tin, the metal (against the real difference in Mehl et al., arXiv:2010.07168). So a metal's formation energy can be about 0.1 eV too high for each Sn atom, as our fit to measured intermetallics also finds, with a wide scatter. That changes its energy above the hull only where elemental Sn is a competing phase."], "caution": "The crystal's structure or ground state is in some doubt; see the notes after the results.", "structure": {"cell": {"a": 4.24, "c": 8.396}, "sites": [["Ag", "2a", 0, 0, 0], ["Ag", "4d", 0, 0.5, 0.25], ["Sn", "2b", 0, 0, 0.5]], "relaxed_in": "r²SCAN", "starting_structure": "a calculated one from the Alexandria database", "slab": {"atoms": 32, "thickness_A": 15.1, "surface_cell": {"a": 5.16, "b": 7.91, "gamma": 102.2}}}, "values": {"surface_energy_J_per_m2": 0.81, "work_function_eV": 4.44, "tensile_surface_stress_averaged_over_directions_N_per_m": 0.9, "outer_atoms_move_out_from_slab_middle_A": {"Sn": -0.26}}, "ground_state": {"method": "r²SCAN", "program": "dft", "energy_above_hull_meV_per_atom": 42, "magnetic_order": "none"}, "notes_on_the_results": {"notes": ["Another cut of this face gives 0.83 J/m², as the mean of its two sides.", "Another cut of this face gives 0.79 J/m².", "The remaining notes are on the crystal's structure and ground state.", "Another structure of this formula, one built by analogy in space group Cmcm, lies 23 meV per atom below the crystal.", "Another structure of this formula, a measured one (COD 9011118) in space group Pmmn, lies 21 meV per atom below the crystal."]}, "run_times": {"this_property": ["The learned potential PET-OMat, first guess at the structure, which DFT may not use (4 atoms): 15 s on 4 vCPUs (Intel Xeon).", "The learned potential PET-OMat, screening and relaxations of candidate slabs, 3 runs (at most 112 atoms): from 24 s (1 face) to 1.8 min (13 faces) on 16 vCPUs, summing to 2.7 min.", "r²SCAN relaxation in a fixed cell, 6 runs (cell with vacuum): from 22 s (16 atoms, 81 k-points, 4 steps) to 2.8 min (32 atoms, 35 k-points, 4 steps) on 16 vCPUs, summing to 5.8 min.", "r²SCAN single point, 7 runs: from 25 s (16 atoms, 169 k-points, cell with vacuum) to 2.0 min (24 atoms, 110 k-points, cell with vacuum) on 16 vCPUs, summing to 6.9 min.", "r²SCAN single point, 4 runs: from 52 s (4 atoms, 2,704 k-points) to 1.7 min (16 atoms, 169 k-points, cell with vacuum) on 4 vCPUs (Intel Xeon), summing to 5.5 min.", "Together these used 4.5 vCPU-hours.", "These runs were for 6 cuts of its faces together."]}}